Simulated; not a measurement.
{"formula": "Pt2Ge", "space_group": "P-62m", "property": "relaxed structure and ground state", "method": {"name": "r²SCAN0", "program": "dft", "in_general": "The crystal is relaxed with density functional theory in a plane-wave PAW code, using r²SCAN0, a hybrid of r²SCAN with a quarter of exact exchange, with spin. DFT starts from a learned potential's guess (PET-MAD or PET-OMat) where that lies near the starting structure, and from the starting structure too where the guess goes far. A few collinear magnetic orders are tried wherever a moment survives, and the relaxation keeps the starting symmetry unless such an order lowers it. All this is at 0 K, for perfectly ordered crystals, without zero-point energy, spin–orbit coupling, a Hubbard U or long-range dispersion forces. Here r²SCAN relaxes each crystal first and searches its magnetic orders. r²SCAN0 then relaxes it again on a coarser k-mesh, and its energy is corrected to the usual mesh by the change that r²SCAN shows between the two. In HSE06, where we tested it, that leaves an error of about 2 meV per atom in an insulator, and up to 20 in a metal. Where both functionals give a crystal no moments and a gap of over 0.15 eV, and r²SCAN shows that the coarser mesh displaces its structure, that is corrected in the same way."}, "notes": ["r²SCAN0 began from r²SCAN's result, and ran on a coarser k-mesh. Its energy is corrected to the usual mesh by the change that r²SCAN shows between the two, which in a metal leaves it uncertain by 5 to 20 meV per atom."], "caution": "Some of these results are doubtful; see the notes after them.", "structure": {"cell": {"a": 6.649, "c": 3.547}, "sites": [["Pt", "3f", 0.383, 0, 0], ["Pt", "3g", 0.7211, 0, 0.5], ["Ge", "1a", 0, 0, 0], ["Ge", "2d", "1/3", "2/3", 0.5]], "relaxed_in": "r²SCAN0", "starting_structure": "a calculated one from the Materials Project", "before_relaxation": {"space_group": "P-62m", "cell": {"a": 6.744, "c": 3.541}, "sites": [["Pt", "3f", 0.3782, 0, 0], ["Pt", "3g", 0.7169, 0, 0.5], ["Ge", "1a", 0, 0, 0], ["Ge", "2d", "1/3", "2/3", 0.5]]}}, "values": {"volume_Å3_per_atom": 15.09, "density_g_per_cm3": 16.98, "band_gap_eV": 0.0, "magnetic_order": "none"}, "notes_on_the_results": {"notes": ["Relaxed Pt₂Ge: space group P-62m, 9 atoms in the primitive cell, 15.09 Å³ per atom, 16.98 g/cm³", "Neighbours: Pt1 has 5 Ge (1 at 2.55 and 4 at 2.73 Å) and 6 Pt (2 at 2.86 and 4 at 2.89 Å). Pt2 has 4 Ge (2 at 2.42 and 2 at 2.57 Å) and 6 Pt (2 at 2.86 and 4 at 2.89 Å). Ge1 has 9 Pt (3 at 2.55 and 6 at 2.57 Å) [tricapped trigonal prism]. Ge2 has 9 Pt (3 at 2.42 and 6 at 2.73 Å). The shortest Ge–Ge distance is 3.55 Å.", "Formation energy: −0.595 eV per atom, from fcc Pt (space group Fm-3m; taken without spin, since in our test a weakly magnetic state that lay 0.09 eV per atom lower on a coarse k-mesh couldn't be kept through a relaxation) and Ge (space group Fd-3m).", "Magnetism: no moments. No lower state with moments came from a search in r²SCAN, or from a start with high spins in r²SCAN0.", "r²SCAN had relaxed the crystal to 15.48 Å³ per atom.", "Band gap (r²SCAN0): none, so it is a metal."], "on_the_method": {"caveats": ["Formation energy: −0.595 eV per atom, from fcc Pt (space group Fm-3m; taken without spin, since in our test a weakly magnetic state that lay 0.09 eV per atom lower on a coarse k-mesh couldn't be kept through a relaxation) and Ge (space group Fd-3m)."]}}, "run_times": {"this_calculation": ["r²SCAN single point, 6 runs (9 atoms): from 9 s (270 k-points, light settings) to 27 s (896 k-points) on 4 vCPUs, summing to 96 s.", "r²SCAN single point (9 atoms, 270 k-points, spin-polarised, light settings): 6 s on 16 vCPUs (AMD EPYC).", "r²SCAN relaxation (9 atoms, 396 k-points, 5 steps): 20 s on 4 vCPUs (Intel Xeon Platinum 8488C).", "r²SCAN0 single point, 3 runs (9 atoms, 112 k-points): from 2.1 min to 4.8 min (spin-polarised) on 16 vCPUs (AMD EPYC), summing to 10 min.", "r²SCAN0 relaxation (9 atoms, 112 k-points, 6 steps): 3.4 min on 16 vCPUs (AMD EPYC).", "Together these used 3.8 vCPU-hours."]}}